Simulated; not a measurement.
{"formula": "Ba5In5O12", "space_group": "P-1", "property": "surface energy and work function", "of": {"face": "(0 1 0)", "terminations": ["In, with O at 0.40 Å beneath it as cut", "O, with BaO at 0.29 Å beneath it as cut"]}, "method": {"name": "r²SCAN on a slab", "program": "dft", "known_error": "In our r²SCAN tests, work functions were 0.2 eV too low on average and up to 0.7 (37 faces of 16 crystals), and five elements' mean surface energies within 21% of measurement; compounds' are untested."}, "notes": ["The surface stress is rough: in our test on one face of a metal, it went from 0.8 to 1.9 N/m with the mesh and the thickness.", "The slab's two sides differ, so its energy and stress are their means, and any pair of numbers is in the order of the terminations.", "The slab is bare and stoichiometric. A learned potential (PET-OMat) chose its cut and starting positions, from which r²SCAN relaxed it, with its middle held. A reconstruction may have been missed, and no other thickness was tried."], "caution": "Some of these results are doubtful; see the notes after them.", "values": {"mean_surface_energy_J_per_m2": 0.49, "work_function_eV": null, "mean_tensile_surface_stress_averaged_over_directions_N_per_m": -0.1, "outer_atoms_move_out_from_slab_middle_A": [{"In": 0.18}, {"O": -1.69}]}, "structure": {"cell": {"a": 5.935, "b": 7.238, "c": 9.609, "alpha": 72, "beta": 72.67, "gamma": 88.44}, "sites": [["Ba", "1a", 0, 0, 0], ["Ba", "2i", 0.2008, 0.7876, 0.5995], ["Ba", "2i", 0.3901, 0.5988, 0.2009], ["In", "1c", 0, 0.5, 0], ["In", "2i", 0.1795, 0.2756, 0.6078], ["In", "2i", 0.4093, 0.0863, 0.2073], ["O", "1d", 0.5, 0, 0], ["O", "1g", 0, 0.5, 0.5], ["O", "2i", 0.0552, 0.9718, 0.2713], ["O", "2i", 0.1052, 0.4041, 0.7994], ["O", "2i", 0.3131, 0.2171, 0.3907], ["O", "2i", 0.3155, 0.6845, 0.9122], ["O", "2i", 0.4797, 0.1723, 0.6663]], "relaxed_in": "r²SCAN", "starting_structure": "a calculated one from the Materials Project", "slab": {"atoms": 44, "thickness_A": 13.7, "surface_cell": {"a": 5.93, "b": 9.61, "gamma": 107.3}}}, "ground_state": {"method": "r²SCAN", "program": "dft", "energy_above_hull_meV_per_atom": 76, "magnetic_order": "none"}, "notes_on_the_results": {"notes": ["The crystal has next to no gap, but the slab has one of 0.43 eV, and its Fermi level is taken at the middle of that. So its levels are unreliable, and aren't given as values.", "By its gap, even the slab's middle seems to have lost the crystal's carriers. So the surface energy and stress may depend on the slab's thickness, and needn't be a thick crystal's.", "Relaxing forms new In–O bonds of 2.19 Å in place of severed ones.", "It moves O atoms by up to 2.2 Å, so the values are of a face that has rearranged, and may no longer end as it was cut.", "The cut breaks 11.0 Ba–O (2.64 to 3.10 Å) and 7.3 In–O (2.09 to 2.18 Å) bonds per nm², besides 3.7 Ba–O (3.38 to 3.42 Å) contacts, for the two new faces together.", "Another cut of this face gives 0.57 J/m².", "The remaining notes are on the crystal's structure and ground state.", "The ground state's Fermi level lies about 1.4 eV above a gap of about 0.8 eV, with 1 electron between them for every 22 atoms."]}, "run_times": {"this_property": ["The learned potential PET-OMat, first guess at the structure, which DFT may not use (22 atoms): 9 s on 4 vCPUs (AMD EPYC).", "The learned potential PET-OMat, screening and relaxations of candidate slabs, 3 runs (at most 112 atoms): from 4.5 min (1 face) to 13 min (17 faces) on 16 vCPUs (AMD EPYC), summing to 22 min.", "r²SCAN relaxation in a fixed cell (88 atoms, 20 k-points, cell with vacuum, 10 steps): 12 s on one H100 GPU.", "r²SCAN relaxation in a fixed cell, 4 runs (cell with vacuum): from 2.0 min (44 atoms, 28 k-points, 9 steps) to 3.3 min (88 atoms, 16 k-points, 8 steps) on 16 vCPUs, summing to 11 min.", "r²SCAN single point, 9 runs: from 74 s (44 atoms, 320 k-points) to 5.3 min (44 atoms, 330 k-points) on 16 vCPUs, summing to 20 min.", "r²SCAN single point (22 atoms, 600 k-points): 4 s on one H100 GPU.", "r²SCAN single point with band energies, 5 runs (cell with vacuum): from 2.2 min (44 atoms, 60 k-points, bands at 22 k-points) to 5.7 min (88 atoms, 40 k-points, bands at 17 k-points) on 16 vCPUs, summing to 18 min.", "Together these used 19 vCPU-hours and 16 s of an H100.", "These runs were for 5 cuts of its faces together."]}}